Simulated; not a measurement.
{"formula": "BaPd3P2", "space_group": "C2/m", "property": "electric field gradients and quadrupole couplings", "method": {"name": "r²SCAN", "program": "dft", "known_error": "In our tests on 74 crystals, 83 quadrupole couplings of various elements lay typically 10% from the measured ones, and within 25% four times in five, though small ones can be far off."}, "notes": ["The gradients are for atoms at rest. Vzz is the tensor's principal value of largest size. A coupling is the size of eQVzz/h, for the isotope's tabulated quadrupole moment Q (Stone, IAEA, INDC(NDS)-0833, 2021). A site's number counts its element's sites in the structure's order."], "caution": "Some of these results are doubtful; see the notes after them.", "structure": {"cell": {"a": 15.552, "b": 4.084, "c": 7.566, "beta": 112.76}, "sites": [["Ba", "4i", 0.1606, 0, 0.0696], ["Pd", "4i", 0.0447, 0, 0.3487], ["Pd", "4i", 0.3158, 0, 0.5634], ["Pd", "4i", 0.4111, 0, 0.3247], ["P", "4i", 0.1767, 0, 0.6437], ["P", "4i", 0.483, 0, 0.8412]], "relaxed_in": "r²SCAN", "starting_structure": "a guess, made by putting other elements into a known structure and scaling its cell"}, "values": {"sites": {"Ba": {"Vzz_1e21_V_per_m2": -8.72, "asymmetry": 0.16, "Vzz_axis": "towards a neighbouring Pd", "isotope": "137Ba", "quadrupole_coupling_size_MHz": 49.8, "highest_NQR_line_MHz": 25.0}, "Pd1": {"Vzz_1e21_V_per_m2": null}, "Pd2": {"Vzz_1e21_V_per_m2": null}, "Pd3": {"Vzz_1e21_V_per_m2": null}, "P1": {"Vzz_1e21_V_per_m2": -4.35, "asymmetry": 0.01}, "P2": {"Vzz_1e21_V_per_m2": 6.63, "asymmetry": 0.18}}}, "ground_state": {"method": "r²SCAN", "program": "dft", "energy_above_hull_meV_per_atom": 49, "magnetic_order": "none"}, "notes_on_the_results": {"notes": ["In 10²¹ V/m², Vzz comes out as +1.61 (asymmetry 0.72) at Pd1, +3.5 (asymmetry 0.60) at Pd2 and −3.42 (asymmetry 0.33) at Pd3. That isn't given as a value, since it's what is left of large parts that cancel, on which our codes have disagreed.", "At P1 and P2, a coarser mesh of k-points may change the gradient by up to a quarter, or by 0.04 × 10²¹ V/m² where it is small."]}, "run_times": {"this_property": ["r²SCAN single point with electric field gradients, 2 runs (12 atoms): 13 s (432 k-points) and 17 s (972 k-points) on 16 vCPUs (AMD EPYC)."]}}